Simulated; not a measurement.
{"formula": "RhPdCuSn", "space_group": "F-43m", "property": "Mössbauer parameters", "of": {"nucleus": "119Sn"}, "method": {"name": "r²SCAN", "program": "dft", "known_error": "In our tests its isomer shifts missed 27 measured ones by 0.12 mm/s on average, and its splittings were typically a quarter off, and too large for tin(II)."}, "notes": ["The parameters are for atoms at rest. Velocities are for the γ ray of 23.87 keV.", "The isomer shift is against CaSnO₃ or SnO₂, from the density at the nucleus by a straight line that is fitted to the measured shifts of 27 sites. How well it ranks similar crystals hasn't been tested.", "The values leave out spin–orbit coupling."], "structure": {"cell": {"a": 6.208}, "sites": [["Rh", "4a", 0, 0, 0], ["Pd", "4b", 0.5, 0.5, 0.5], ["Cu", "4c", 0.25, 0.25, 0.25], ["Sn", "4d", 0.75, 0.75, 0.75]], "relaxed_in": "r²SCAN", "starting_structure": "a calculated one from the Alexandria database"}, "values": {"sites": {"Sn": {"isomer_shift_mm_per_s": 1.33, "quadrupole_splitting_mm_per_s": 0}}}, "ground_state": {"method": "r²SCAN", "program": "dft", "energy_above_hull_meV_per_atom": 22, "magnetic_order": "none"}, "notes_on_the_results": {"notes": ["By Löwdin's projections, Sn's valence shell holds 1.32 s and 2.83 p electrons. These counts move charge from anions to cations, so they compare only between sites with like neighbours, and to about 0.03 electron. In a few test crystals an s electron was worth about +3.6 mm/s of shift, and a p electron −0.4."]}, "run_times": {"this_property": ["r²SCAN single point with electric field gradients, 2 runs (4 atoms): 21 s (19×19×19 k-mesh) and 47 s (26×26×26 k-mesh) on 4 vCPUs (AMD EPYC).", "r²SCAN single point (4 atoms, 15×15×15 k-mesh): 17 s on 4 vCPUs (AMD EPYC).", "Together these used 5.7 vCPU-minutes."]}}